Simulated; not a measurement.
{"formula": "ScGeTaO6", "space_group": "P4_2nm", "property": "vacancy", "of": {"defect": "O vacancy", "site": ["O", "4c", 0.1962, 0.1962, 0.178], "charge": 0}, "method": {"name": "r²SCAN supercell, relaxed in a fixed cell", "program": "dft", "known_error": "In 25 pure metals the vacancy's energy was 0.3 eV from the measured one on average and up to 1.1 eV off, and O's in twelve oxides 0.8 eV and up to 1.9; no alloy or metallic compound was checked, and of magnetic compounds only two oxides, whose O vacancies were 0.3 and 0.9 eV too high."}, "notes": ["It is in a supercell of 90 atoms that repeats every 10.3 Å.", "In the compound the chemical potential of O is at most its element's, and wherever it is lower, the vacancy costs less by as much.", "Only the neutral defect was calculated, though in a crystal with a gap a charged one may cost less.", "An element's sites are numbered in the order in which the structure lists them.", "The values leave out spin–orbit coupling.", "The remaining notes are on the crystal's structure and ground state.", "The gap in r²SCAN is typically 20 to 30% too narrow, by our tests."], "structure": {"cell": {"a": 4.649, "c": 9.135}, "sites": [["Sc", "2a", 0, 0, 0], ["Ge", "2a", 0, 0, 0.3303], ["Ta", "2a", 0, 0, 0.6673], ["O", "4c", 0.1836, 0.1836, 0.4898], ["O", "4c", 0.1962, 0.1962, 0.178], ["O", "4c", 0.208, 0.208, 0.8192]], "relaxed_in": "r²SCAN", "starting_structure": "a calculated one from the Alexandria database"}, "values": {"formation_energy_with_its_atom_put_in_its_element_eV": 5.28, "the_same_with_no_atom_moved_eV": 6.17, "element_as": "O₂ molecules", "change_of_net_moment_muB": 0.0}, "ground_state": {"method": "r²SCAN", "program": "dft", "energy_above_hull_meV_per_atom": 57, "magnetic_order": "none"}, "notes_on_the_results": {"notes": ["Of the sites that DFT relaxed, the cheapest is O2.", "Relaxing moves the nearest atoms: 1 Ge by 0.24 Å inwards; 1 Ta by 0.21 Å outwards; 1 Sc by 0.08 Å outwards.", "The crystal's gap in r²SCAN is 2.91 eV, and the vacancy leaves 2.0 electrons in it, about 1.0 eV above the valence band.", "A learned potential (PET-OMat) gave DFT its first guesses, and found no other low minimum by pushing the atoms around this vacancy. Also relaxed: O1 from the undistorted crystal, 0.05 eV higher (its largest move is Ge's 0.33 Å and its highest filled level lies about 0.9 eV above the valence band); O3, 0.08 eV higher (its largest move is Ge's 0.71 Å, its shortest new contact is Ge–Sc at 3.15 Å and its highest filled level lies about 0.4 eV above the valence band); O1 from its first guess, 1.51 eV higher (its largest move is O's 0.35 Å and its highest filled level lies about 3.0 eV above the valence band)."]}, "run_times": {"this_property": ["The learned potential PET-OMat, relaxations of a supercell with a vacancy (89 atoms, 3 defect positions): 72 s on 16 vCPUs (Intel Xeon).", "r²SCAN relaxation in a fixed cell, 6 runs (8 k-points): from 36 s (90 atoms, 5 steps) to 89 s (89 atoms, 17 steps) on 16 vCPUs (AMD EPYC), summing to 5.8 min.", "r²SCAN single point, 16 runs (89 atoms): from 23 s (8 k-points) to 61 s (8 k-points, spin-polarised) on 16 vCPUs (AMD EPYC), summing to 11 min.", "r²SCAN single point, 2 runs (18 atoms): 13 s (40 k-points) and 28 s (90 k-points) on 4 vCPUs (AMD EPYC).", "Together these used 4.8 vCPU-hours.", "Its runs, timed or not, include those on the perfect crystal, but not any shared ones behind its element's energy."]}}